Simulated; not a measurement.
{"formula": "MgZn17In", "space_group": "R3m", "property": "electric field gradients and quadrupole couplings", "method": {"name": "r²SCAN", "program": "dft", "known_error": "In our tests on 74 crystals, 83 quadrupole couplings of various elements lay typically 10% from the measured ones, and within 25% four times in five, though small ones can be far off."}, "notes": ["The gradients are for atoms at rest. Vzz is the tensor's principal value of largest size. A coupling is the size of eQVzz/h, for the isotope's tabulated quadrupole moment Q (Stone, IAEA, INDC(NDS)-0833, 2021). A site's number counts its element's sites in the structure's order.", "Spin–orbit coupling is left out, which can move the gradients at and beside In. In our tests it moved some heavy elements' by next to nothing, and Bi's in Bi₂Se₃ by over half."], "caution": "Some of these results are doubtful; see the notes after them.", "values": {"sites": {"Mg": {"Vzz_1e21_V_per_m2": 0.57, "asymmetry": 0.0, "isotope": "25Mg", "quadrupole_coupling_size_MHz": 2.77, "highest_NQR_line_MHz": 0.83}, "Zn1": {"Vzz_1e21_V_per_m2": -1.6, "asymmetry": 0.0, "isotope": "67Zn", "quadrupole_coupling_size_MHz": 4.72, "highest_NQR_line_MHz": 1.42}, "Zn2": {"Vzz_1e21_V_per_m2": -0.5, "asymmetry": 0.0, "isotope": "67Zn", "quadrupole_coupling_size_MHz": 1.46, "highest_NQR_line_MHz": 0.439}, "Zn3": {"Vzz_1e21_V_per_m2": -1.09, "asymmetry": 0.86, "isotope": "67Zn", "quadrupole_coupling_size_MHz": 3.22, "highest_NQR_line_MHz": 0.87}, "Zn4": {"Vzz_1e21_V_per_m2": -2.04, "asymmetry": 0.78, "isotope": "67Zn", "quadrupole_coupling_size_MHz": 6.02, "highest_NQR_line_MHz": 1.65}, "Zn5": {"Vzz_1e21_V_per_m2": -2.88, "asymmetry": 0.96, "isotope": "67Zn", "quadrupole_coupling_size_MHz": 8.5, "highest_NQR_line_MHz": 2.26}, "Zn6": {"Vzz_1e21_V_per_m2": 2.37, "asymmetry": 0.77, "isotope": "67Zn", "quadrupole_coupling_size_MHz": 6.98, "highest_NQR_line_MHz": 1.92}, "In": {"Vzz_1e21_V_per_m2": 6.21, "asymmetry": 0.0, "Vzz_axis": "along c", "isotope": "115In", "quadrupole_coupling_size_MHz": 116, "highest_NQR_line_MHz": 19.3}}}, "structure": {"cell": {"a": 8.768, "c": 13.397}, "sites": [["Mg", "3a", 0, 0, 0.0187], ["Zn", "3a", 0, 0, 0.2429], ["Zn", "3a", 0, 0, 0.4373], ["Zn", "9b", 0.1666, 0.8334, 0.1683], ["Zn", "9b", 0.1683, 0.8317, 0.8294], ["Zn", "9b", 0.1663, 0.8337, 0.5201], ["Zn", "18c", 0.0233, 0.3587, 0.0036], ["In", "3a", 0, 0, 0.7313]], "relaxed_in": "r²SCAN", "starting_structure": "a calculated one from the Alexandria database"}, "ground_state": {"method": "r²SCAN", "program": "dft", "energy_above_hull_meV_per_atom": 62, "magnetic_order": "none"}, "notes_on_the_results": {"notes": ["By Löwdin's projections, In's p orbital along the axis of Vzz holds 1.00 electrons, and the two across it 1.08 each on average. These counts move charge from anions to cations, so they compare only between sites with like neighbours, and to about 0.03 electron. In our tests an imbalance of under 0.2 electron followed the gradient poorly.", "At Mg, Zn1, Zn2, Zn3, Zn4, Zn5 and Zn6, a coarser mesh of k-points may change the gradient by up to a quarter, or by 0.04 × 10²¹ V/m² where it is small.", "Where the asymmetry is near 1, Vzz's sign and axis say little.", "The remaining notes are on the crystal's structure and ground state.", "The crystal's relaxation moved far from the starting structure."]}, "run_times": {"this_property": ["r²SCAN single point with electric field gradients, 2 runs (19 atoms): 39 s (400 k-points) and 72 s (704 k-points) on 16 vCPUs (Intel Xeon).", "r²SCAN single point (19 atoms, 400 k-points): 26 s on 16 vCPUs (AMD EPYC).", "Together these used 37 vCPU-minutes."]}}